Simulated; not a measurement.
{"formula": "Y3Cu2Si4", "space_group": "C2/m", "property": "Bader charges", "method": {"name": "r²SCAN, with Bader's analysis of the density", "program": "our DFT code", "known_error": "In our tests on over 100 crystals, our DFT code's and VASP's mean charges of an element differed by 0.01 e in the median, and by about 0.3 e at most, in perchlorates, where our DFT code's match a calculation with all the electrons."}, "notes": ["A Bader charge is not an oxidation state: in a salt it's usually smaller, and in an alloy it also counts how the atoms share the space.", "Our own script averages the atoms' charges, and gives any maximum of the density on a bond between two like atoms of a non-metal or metalloid to those atoms.", "Electrons between the atoms, as in an electride, count as an atom's unless the density has a maximum there."], "values": {"mean_charges_e": {"Y": 1.7, "Cu": -0.78, "Si": -0.88}, "mean_basin_volumes_Å3": {"Y": 15.5, "Cu": 17.6, "Si": 21.6}}, "structure": {"cell": {"a": 10.625, "b": 4.025, "c": 7.998, "beta": 100.43}, "sites": [["Y", "2a", 0, 0, 0], ["Y", "4i", 0.3375, 0, 0.3326], ["Cu", "4i", 0.389, 0, 0.7188], ["Si", "4i", 0.059, 0, 0.3871], ["Si", "4i", 0.2828, 0, 0.9403]], "relaxed_in": "r²SCAN", "starting_structure": "a calculated one from the Alexandria database"}, "ground_state": {"method": "r²SCAN", "program": "our DFT code", "energy_above_hull_meV_per_atom": 0, "magnetic_order": "none"}, "run_times": {"this_property": ["Our DFT code, r²SCAN single point with Bader charges (9 atoms, 576 k-points): 13 s on 16 vCPUs (AMD EPYC)."]}}